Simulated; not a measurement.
{"formula": "BaAg2AuZn", "space_group": "Imm2", "property": "relaxed structure and formation energy", "method": {"name": "r²SCAN", "program": "dft", "known_error": "On alloys and other crystals with few anions or none in our tests, it missed measured formation enthalpies by 0.05 eV per atom and volumes by 1.5% on average. Its competing phases and elements may have used any of our builds. Put on one zero, their energies agreed within 0.13 meV per atom in nine of ten, but about one magnetic run in fifty ended in another state."}, "notes": ["A learned potential took the relaxation's first steps, and DFT finished it. No distortion of lower symmetry was looked for, except any that an order of spins or orbitals brings, so the crystal may be unstable against one.", "The values with spin–orbit coupling rest on a further run, with no atom moved. All the others leave it out.", "The hull is built from a list of measured and predicted phases of these elements, in the same method. Most of those were relaxed by a learned potential and then loosely by DFT, which in a few left the potential's cell as it was.", "In our tests the cohesive energies of 22 transition metals missed by 0.4 eV per atom on average, and a compound carries its elements' errors in proportion.", "The states at the Fermi level are averaged over about 0.1 eV.", "A label such as Ag1 counts that element's sites, in the structure's order.", "The formation energy is relative to bcc Ba, fcc Ag, fcc Au and hcp Zn.", "Our list of phases has no other structure of this formula, so none was compared."], "values": {"formation_energy_eV_per_atom": -0.311, "energy_above_hull_meV_per_atom": 71, "cohesive_energy_eV_per_atom": 2.85, "band_gap_eV": 0.0, "states_at_fermi_level_per_eV_per_atom": 0.49, "unenhanced_sommerfeld_coefficient_mJ_per_K2_per_mol_of_atoms": 1.15, "density_g_per_cm3": 8.51, "volume_Å3_per_atom": 24.03, "magnetic_order": "none", "formation_energy_with_spin_orbit_eV_per_atom": -0.314, "band_gap_with_spin_orbit_eV": 0.0, "states_at_fermi_level_with_spin_orbit_per_eV_per_atom": 0.47, "dimensions_of_bonding": 3, "is_polar": true, "nearest_neighbours_Å": {"Ag–Ag": 2.7, "Au–Zn": 2.7, "Ba–Au": 3.51}, "neighbours": {"Ba": "4 Au at 3.51 Å, 8 Ag (4 at 3.56, 2 at 3.61 and 2 at 3.69 Å) and 4 Zn (2 at 3.60 and 2 at 3.70 Å)", "Ag1": "2 Ag at 2.70 Å, 2 Zn at 2.75 Å, 1 Au at 2.75 Å and 4 Ba at 3.56 Å", "Ag2": "2 Ag at 2.70 Å, 2 Au at 2.75 Å, 4 Zn at 3.26 Å and 4 Ba (2 at 3.61 and 2 at 3.69 Å) [distorted cuboctahedron]", "Au": "2 Zn at 2.70 Å, 3 Ag at 2.75 Å and 4 Ba at 3.51 Å", "Zn": "2 Au at 2.70 Å, 6 Ag (2 at 2.75 and 4 at 3.26 Å) and 4 Ba (2 at 3.60 and 2 at 3.70 Å) [distorted cuboctahedron]"}, "lowest_mixture_of_other_formulas": [{"formula": "BaAg3Zn2", "space_group": "Cmcm", "share_of_atoms": 0.375, "formation_energy_eV_per_atom": -0.225, "structure_is_from": "OQMD"}, {"formula": "Ba2AgAu3", "space_group": "Fmmm", "share_of_atoms": 0.3, "formation_energy_eV_per_atom": -0.703, "structure_is_from": "Alexandria"}, {"formula": "BaAg13", "space_group": "Fm-3c", "share_of_atoms": 0.175, "formation_energy_eV_per_atom": -0.075, "structure_is_by_analogy": true}, {"formula": "BaAu2Zn3", "space_group": "Cmcm", "share_of_atoms": 0.15, "formation_energy_eV_per_atom": -0.493, "structure_is_from": "our own calculations"}], "energy_above_that_mixture_meV_per_atom": 71}, "structure": {"cell": {"a": 4.575, "b": 4.633, "c": 11.333}, "sites": [["Ba", "2a", 0, 0, 0], ["Ag", "2a", 0, 0, 0.3739], ["Ag", "2b", 0, 0.5, 0.7469], ["Au", "2a", 0, 0, 0.6168], ["Zn", "2b", 0, 0.5, 0.2436]], "relaxed_in": "r²SCAN", "before_relaxation": {"source": "a calculated one from the Alexandria database", "space_group": "Imm2", "cell": {"a": 4.676, "b": 4.732, "c": 11.274}, "sites": [["Ba", "2a", 0, 0, 0], ["Ag", "2a", 0, 0, 0.3736], ["Ag", "2b", 0, 0.5, 0.747], ["Au", "2a", 0, 0, 0.6189], ["Zn", "2b", 0, 0.5, 0.2445]]}}, "notes_on_the_results": {"notes": ["No lower state came from starting with parallel spins."]}, "run_times": {"relaxation_and_ground_state": ["The learned potential PET-MAD, first guess at the structure, which DFT may not use (5 atoms): 13 s on 4 vCPUs (Intel Xeon).", "r²SCAN single point, 5 runs (5 atoms): from 11 s (256 k-points, light settings) to 23 s (864 k-points) on 4 vCPUs (AMD EPYC), summing to 79 s.", "r²SCAN relaxation (5 atoms, 320 k-points, 7 steps): 39 s on 4 vCPUs (AMD EPYC).", "r²SCAN relaxation (5 atoms, 864 k-points, 5 steps): 18 s on 16 vCPUs (AMD EPYC).", "r²SCAN single point with band energies (5 atoms, 432 k-points, bands at 258 k-points): 36 s on 4 vCPUs (AMD EPYC).", "r²SCAN single point with density of states (5 atoms, 147 k-points, 1,176-point k-mesh for the density of states): 24 s on 4 vCPUs (AMD EPYC).", "r²SCAN+SOC single point with density of states (5 atoms, 147 k-points, 1,176-point k-mesh for the density of states): 35 s on 16 vCPUs (AMD EPYC).", "Together these used 27 vCPU-minutes."]}}